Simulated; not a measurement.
{"formula": "CsVO3", "space_group": "Pbcm", "property": "relaxed structure and ground state", "method": {"name": "r²SCAN", "program": "dft", "in_general": "The crystal is relaxed with density functional theory in a plane-wave PAW code, using r²SCAN, a meta-GGA functional, with spin. DFT starts from a learned potential's guess (PET-MAD or PET-OMat) where that lies near the starting structure, and from the starting structure too where the guess goes far. A few collinear magnetic orders are tried wherever a moment survives, and the relaxation keeps the starting symmetry unless such an order lowers it. All this is at 0 K, for perfectly ordered crystals, without zero-point energy, spin–orbit coupling, a Hubbard U or long-range dispersion forces."}, "values": {"volume_Å3_per_atom": 19.42, "density_g_per_cm3": 3.96, "formation_energy_eV_per_atom": -2.556, "cohesive_energy_eV_per_atom": 5.33, "band_gap_eV": 3.49, "least_direct_gap_eV": 3.5, "magnetic_order": "none"}, "structure": {"cell": {"a": 5.458, "b": 12.305, "c": 5.783}, "sites": [["Cs", "4d", 0.0859, 0.0977, 0.25], ["V", "4d", 0.4494, 0.8279, 0.25], ["O", "4c", 0.4588, 0.25, 0], ["O", "4d", 0.1514, 0.8471, 0.25], ["O", "4d", 0.4102, 0.4451, 0.25]], "relaxed_in": "r²SCAN", "starting_structure": "a measured one from the Crystallography Open Database", "before_relaxation": {"space_group": "Pbcm", "cell": {"a": 5.393, "b": 12.249, "c": 5.786}, "sites": [["Cs", "4d", 0.0817, 0.099, 0.25], ["V", "4d", 0.4511, 0.8277, 0.25], ["O", "4c", 0.4545, 0.25, 0], ["O", "4d", 0.1512, 0.8459, 0.25], ["O", "4d", 0.4099, 0.4467, 0.25]]}}, "measured": ["Measured at an unlisted temperature: a = 5.393 Å, b = 12.249 Å and c = 5.786 Å (Hawthorne and Calvo, Journal of Solid State Chemistry 22, 157, 1977; COD 1527493). The relaxed volume is 1.6% larger. In the measured cell, the relaxed fractional coordinates put every atom within 0.03 Å of its measured place."], "notes_on_the_results": {"notes": ["Relaxed CsVO₃: space group Pbcm, 20 atoms in the primitive cell, 19.42 Å³ per atom, 3.96 g/cm³", "Neighbours: Cs has 10 O at 3.10 to 3.43 Å. V has 4 O (1 at 1.63, 1 at 1.64 and 2 at 1.81 Å) [VO₄ tetrahedron, uneven bonds]. O1 has 2 V at 1.81 Å (148° apart) and 2 Cs at 3.12 Å. O2 has 1 V at 1.64 Å and 4 Cs (1 at 3.10, 2 at 3.24 and 1 at 3.33 Å). O3 has 1 V at 1.63 Å and 4 Cs (1 at 3.29, 1 at 3.33 and 2 at 3.43 Å). The shortest V–V distance is 3.47 Å, Cs–V 3.80 Å and Cs–Cs 3.88 Å.", "Formation energy: −2.556 eV per atom, from bcc Cs (space group Im-3m), bcc V (space group Im-3m) and O₂ molecules.", "Magnetism: no moments survive from a start with parallel spins.", "Band gap (r²SCAN): 3.49 eV, indirect, from a point near k = (0.5, 0, 0.36) to the zone-boundary point k = (0.5, 0, 0). The least direct gap is 3.50 eV, at the zone-boundary point k = (0.5, 0, 0). Here k is in the reciprocal axes of the conventional cell."]}, "run_times": {"this_calculation": ["r²SCAN single point, 2 runs (20 atoms): 20 s (24 k-points, spin-polarised) and 21 s (100 k-points) on 4 vCPUs (AMD EPYC).", "r²SCAN relaxation (20 atoms, 24 k-points, 8 steps): 7 s on 16 vCPUs (AMD EPYC).", "r²SCAN single point with band energies (20 atoms, 24 k-points, bands at 58 k-points): 10 s on 16 vCPUs (AMD EPYC).", "r²SCAN single point with band energies (20 atoms, 24 k-points, bands at 11 k-points): 11 s on 4 vCPUs (AMD EPYC).", "Together these used 8.0 vCPU-minutes."]}}